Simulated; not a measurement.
{"formula": "HfMoN2", "space_group": "Pnma", "property": "dilute substitutional solute", "of": {"solute": "Ta"}, "method": {"name": "r²SCAN supercell, relaxed in a fixed cell and corrected for its strain", "program": "dft", "known_error": "In pure non-magnetic metals, plain r²SCAN missed 22 measured heats of solution by 0.13 eV on average and up to 0.5, 32 changes of volume by 0.6 Å³ and up to 3.8, with transition metals' the worst, and 18 bindings with a vacancy by 0.07 eV and up to 0.2, and all three heats at saturation were 0.3 to 0.7 eV too high; no compound was checked."}, "notes": ["One atom of Ta took the place of one of Mo or Hf or N in a supercell of 96 atoms that repeats every 10.6 Å, and the atoms were relaxed in the fixed cell. Each of four unlike sites was calculated.", "An element's sites are numbered in the order in which the structure lists them.", "The values leave out spin–orbit coupling."], "values": {"replaces": "Mo", "heat_of_solution_from_its_element_eV": -1.34, "chemical_potential_of_the_replaced_atom_for_that_heat_from_its_element_eV": 0.0, "heat_of_solution_at_saturation_eV": 0.28, "change_of_volume_Å3_per_solute_atom": 1.7}, "structure": {"cell": {"a": 5.481, "b": 3.025, "c": 10.459}, "sites": [["Hf", "4c", 0.0896, 0.25, 0.1521], ["Mo", "4c", 0.4297, 0.25, 0.9059], ["N", "4c", 0.1575, 0.25, 0.7564], ["N", "4c", 0.2809, 0.25, 0.5026]], "relaxed_in": "r²SCAN", "starting_structure": "a calculated one from the Alexandria database"}, "ground_state": {"method": "r²SCAN", "program": "dft", "energy_above_hull_meV_per_atom": 15, "magnetic_order": "none"}, "notes_on_the_results": {"notes": ["Its heat of solution on Mo is −1.34 eV, counted from bcc Ta (space group Im-3m), so dissolving it gives off heat. That is for the growth of the host that favours the solute most, with a chemical potential, counted from the element at 0 K, of 0.00 eV for Mo, in equilibrium with elemental Mo. The heat would be −0.81 eV on Hf, 7.73 eV on N2 and 9.55 eV on N1, in the growth that favours each. At saturation the heat on Mo is 0.28 eV, with chemical potentials, counted from the elements at 0 K, of −1.63 eV for Ta and 0.00 eV for Mo, in equilibrium with elemental Mo, solid Mo₅N₆ (structure by analogy) and solid TaN from the Materials Project. That heat depends on how stable solid Mo₅N₆ really is, for which only a predicted structure was used. The higher the heat at saturation, the less dissolves.", "With the Ta on Mo, relaxing moves the nearest atoms: 5 N by 0.01 Å outwards on average. The Ta ends 0.06 Å off the site, and as nearest neighbours has 5 N at 2.12 to 2.21 Å. By the cell's stress and the host's bulk modulus, each atom of Ta would swell the crystal by 1.7 Å³, or 16% of a mean atom's volume. The Ta has next to no moment.", "On Hf the Ta would change the volume by −1.7 Å³, and has 7 N at 2.20 to 2.39 Å. On N2 it would change the volume by +17.3 Å³, ends 0.73 Å off the site, and has 4 N at 2.33 to 2.53 Å, 1 Hf at 2.44 Å and 3 Mo at 2.44 to 2.73 Å. On N1 it would change the volume by +19.6 Å³, ends 0.98 Å off the site, and has 2 N at 2.17 to 2.37 Å, 2 Mo at 2.39 to 2.59 Å and 2 Hf at 2.41 to 2.45 Å.", "No site between the atoms was calculated. Each cell was relaxed again after the Ta had been pushed 0.3 Å off its place, so that no symmetry could hold it. That lowered the cell's energy by 1.01 eV for the lone Ta on N1, and the results above are for that form. A lower form may still have been missed. Zero-point motion and the entropy of vibrations are left out."]}, "run_times": {"this_property": ["Choice of a supercell: 2 s on 16 vCPUs (Intel Xeon).", "r²SCAN single point (16 atoms, 1,134 k-points): 3.2 min on 4 vCPUs (AMD EPYC 7R43).", "r²SCAN single point, 12 runs: from 20 s (16 atoms, 1,134 k-points) to 10 min (96 atoms, 189 k-points) on 16 vCPUs (AMD EPYC), summing to 52 min.", "r²SCAN relaxation in a fixed cell, 13 runs (96 atoms, 16 k-points): from 55 s (4 steps) to 5.8 min (12 steps) on 16 vCPUs, summing to 30 min.", "Together these used 22 vCPU-hours.", "Its runs, timed or not, include those on the perfect crystal, but not any shared ones behind its elements' energies and its competing phases."]}}